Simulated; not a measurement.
{"material": "amorphous SiO₂/largely crystalline HfO₂ with an oxide layer of 75% Sn and 25% Sc", "family": "dipole layers between amorphous silica and largely crystalline hafnia", "design": {"dopant": "Sc", "codopant": "Sn", "share": 75}, "added_cations_1e14_per_cm2": {"Sc": 1.81, "Sn": 5.44}, "method": "Learned potentials made this structure. NEP89 quenched the two films, and PET-MAD relaxed them, and then, with every mass set to 25 u, melted the middle of the stack at 5000 K, held it at 3200 K for 4.5 ps, cooled it to 1400 K in 9 ps and then to 100 K, and relaxed it. r²SCAN at 500 eV (PAW, Γ point, dipole correction) then relaxed it for up to 12 steps, towards 0.12 eV/Å. Atoms tagged 0 stayed where the potentials put them, and those tagged 2 moved as one body. The undoped stacks' and crystalline oxides' values were calculated beforehand in the DFT code, with the same PAW files. A threshold shift is the vacuum step of a blank, which is the same stack with a layer of HfO₂, less this stack's.", "check_against_measurements": "This method missed its check: for six elements, differences between mean shifts were 0.32 V off, where 0.25 was allowed and predicting no change gives 0.44. That supports a large change's direction, and not its size. The other quantities are unchecked. Measured with Sc alone, in other stacks: −0.05 V for a whole film of its oxide, with fixed charge taken out (Adachi et al., ECS Transactions 11(4), 157, 2007). No measured shift was compared for Sn.", "limits": "There is no silicon channel, gate metal or fixed charge, and the layer was put at the interface by hand. The potentials have no explicit long-range electrostatics. PET-MAD's energies favour large dipoles more than r²SCAN's do, so it probably exaggerates differences between layers. The slab's free faces can set its gap. The melt's height is fixed by an assumed volume for each oxide, which the added thickness mostly repeats.", "note": "This is one small glass. Its step scatters from glass to glass by 0.6 to 1.2 V, depending on the layer, so only the mean of many is a prediction. A state's shares are as the DFT code divides it among the atoms, and another division would give other shares.", "zero_of_the_shifts": "The blank only adds HfO₂ to HfO₂, which should shift nothing, yet its vacuum step lies 0.26 ± 0.05 V from that of the stack with no layer, for an unknown cause. So the zero of these shifts is unsure by about that much, and those from the blank were mostly more negative than the measured ones. This layer's mean shift is negative from the blank and positive from the stack with no layer, so the calculation doesn't show which way it moves a threshold.", "threshold_shift_of_all_cells_V": {"mean": -0.063, "standard_error": 0.071, "cells": 120, "mean_from_the_stack_with_no_layer": 0.221}, "r2SCAN": {"vacuum_step_hafnia_less_silica_eV": -1.864, "slab_gap_eV": 3.493, "highest_filled_state_shares": {"Si": 0.0, "O": 0.96, "Hf": 0.03, "Sn": 0.01, "Sc": 0.0}, "lowest_empty_state_shares": {"Si": 0.02, "O": 0.57, "Hf": 0.08, "Sn": 0.32, "Sc": 0.02}, "threshold_shift_V": -0.111, "largest_force_left_eV_per_angstrom": 0.1, "dopants": {"Sc": {"effective_coordination_number": 4.44, "oxygen_bond_angstrom": 2.038, "share_of_its_oxygens_on_Si": 0.44, "share_of_its_oxygens_on_Hf": 0.67}, "Sn": {"effective_coordination_number": 4.94, "oxygen_bond_angstrom": 2.025, "share_of_its_oxygens_on_Si": 0.25, "share_of_its_oxygens_on_Hf": 0.71}}, "Si_O_Si_bridges": 43, "oxygens_on_one_Si": 10, "O_O_bonds": 0}, "structure_from_the_learned_potentials": {"cell_angstrom": [10.5, 10.5, 29.0], "elements": "Si Si O O O Si O Si Si O O Si O O Si O O O O O O Si O O Si Si Si Si O O O Si O O O O Si O Si O O O O O Si O O O Si O O Si O Si O O Si O O O Si O Si O O O O O Si O Si O O O O Hf O Hf O Hf O O Hf O Hf Hf O O Hf O O O Hf O Hf O Hf O O O Hf O Hf O Hf Hf O Hf O O O O O O O O O O O O Hf O O O O Hf Hf O O Hf O O O Hf Hf Hf O Hf O O Hf O O O Sn O O O Sn O Sn Sc O O O Sn O O Sc O Sn Sn O O O O O", "tags": "01101100010001111011011010111101100111011111110010010011101000001100010021211111222212222112121221111122111221211121212122121212122221222111221111111111111111111111111", "positions_angstrom": [[5.265, 9.789, 6.11], [7.47, 5.798, 9.157], [2.712, 6.286, 15.546], [4.364, 3.748, 6.515], [8.272, 5.108, 10.438], [1.424, 6.842, 16.343], [2.082, 4.79, 7.166], [4.171, 7.804, 8.124], [0.012, 1.104, 6.837], [4.689, 0.904, 11.658], [4.382, 6.175, 7.843], [0.307, 8.926, 5.846], [2.952, 1.602, 7.32], [6.525, 5.185, 12.296], [9.831, 7.985, 11.079], [1.606, 3.798, 16.154], [4.608, 6.788, 11.933], [5.263, 8.869, 7.488], [10.455, 3.69, 11.092], [9.191, 9.816, 16.631], [6.665, 4.502, 8.636], [3.12, 1.053, 11.372], [1.806, 2.926, 9.018], [0.81, 10.486, 5.949], [10.058, 2.89, 12.417], [8.231, 9.89, 6.083], [7.323, 8.938, 12.622], [5.343, 7.609, 10.756], [2.636, 2.599, 11.464], [2.197, 0.196, 12.367], [0.596, 0.721, 8.336], [5.018, 5.497, 12.822], [7.575, 7.91, 16.798], [3.448, 6.298, 5.475], [4.139, 8.991, 5.184], [6.092, 8.77, 11.584], [0.623, 10.433, 12.649], [6.638, 3.029, 10.739], [2.056, 1.378, 8.654], [4.21, 0.823, 14.493], [9.293, 8.408, 9.623], [0.262, 3.5, 13.721], [6.452, 6.868, 9.828], [5.223, 5.742, 14.424], [0.355, 4.988, 10.24], [10.295, 1.3, 12.223], [1.498, 8.148, 5.055], [10.365, 4.466, 8.642], [7.507, 4.138, 11.552], [6.758, 9.815, 5.424], [2.825, 8.132, 7.265], [5.717, 3.507, 9.492], [8.307, 6.558, 7.935], [2.994, 7.885, 5.658], [4.182, 8.073, 9.714], [2.816, 0.591, 9.821], [3.129, 4.092, 11.115], [8.932, 0.849, 6.474], [0.285, 9.143, 11.678], [9.318, 9.075, 5.157], [3.603, 5.219, 6.735], [0.397, 2.699, 6.727], [4.455, 2.186, 7.122], [5.073, 0.924, 6.285], [4.372, 4.191, 10.061], [10.454, 6.489, 10.819], [5.297, 2.321, 8.521], [10.45, 8.149, 7.264], [1.056, 3.74, 7.836], [8.473, 3.318, 12.558], [9.045, 8.014, 8.094], [8.076, 9.159, 7.516], [2.054, 5.659, 23.885], [5.551, 3.713, 16.387], [9.05, 5.659, 23.882], [7.139, 3.207, 15.272], [5.413, 9.448, 16.258], [3.571, 5.684, 19.855], [1.916, 7.003, 20.236], [7.175, 0.66, 19.811], [9.043, 2.85, 23.941], [2.048, 0.409, 23.891], [0.301, 1.701, 23.519], [0.304, 0.447, 21.936], [0.399, 5.583, 19.727], [9.056, 9.538, 22.422], [9.054, 0.41, 23.893], [0.3, 3.173, 22.133], [3.802, 6.949, 23.518], [8.11, 5.02, 15.054], [7.101, 9.899, 18.222], [5.551, 8.099, 23.945], [7.556, 5.751, 19.822], [5.547, 0.408, 23.878], [2.151, 8.367, 18.747], [7.309, 0.442, 21.935], [2.052, 4.286, 22.414], [9.13, 4.576, 20.373], [2.071, 4.429, 20.29], [5.536, 4.785, 20.116], [5.621, 3.311, 18.519], [5.488, 9.846, 20.262], [9.047, 4.284, 22.416], [7.288, 5.695, 21.936], [8.789, 8.638, 18.44], [3.84, 0.626, 19.802], [0.049, 6.34, 15.648], [5.544, 4.289, 22.418], [2.054, 2.851, 23.942], [9.344, 6.817, 19.16], [2.052, 8.101, 23.944], [0.301, 9.344, 18.56], [2.144, 9.763, 20.293], [5.517, 6.587, 16.851], [7.306, 8.419, 22.133], [2.042, 1.684, 19.631], [5.547, 5.657, 23.896], [8.893, 9.735, 20.212], [3.79, 0.44, 21.93], [9.044, 1.739, 19.934], [5.552, 9.53, 22.414], [5.544, 2.849, 23.942], [4.01, 7.353, 18.85], [3.803, 8.416, 22.125], [5.474, 1.94, 20.053], [3.796, 1.7, 23.512], [1.853, 2.638, 17.722], [3.799, 3.163, 22.117], [7.458, 4.446, 18.317], [7.301, 6.948, 23.52], [0.304, 8.419, 22.123], [0.306, 5.696, 21.931], [7.294, 3.169, 22.123], [0.286, 0.533, 19.765], [0.304, 6.953, 23.514], [2.053, 9.537, 22.416], [3.806, 5.692, 21.934], [5.601, 8.32, 18.041], [7.399, 0.041, 12.822], [4.12, 1.856, 17.886], [7.297, 1.703, 23.514], [9.057, 8.099, 23.945], [3.741, 9.762, 18.174], [6.93, 7.552, 19.333], [4.197, 5.246, 16.209], [3.746, 4.482, 18.106], [0.112, 1.496, 17.901], [8.551, 8.018, 12.096], [4.043, 0.433, 16.383], [0.354, 10.138, 14.204], [9.022, 2.933, 18.282], [0.568, 10.204, 16.121], [6.968, 1.127, 15.251], [1.654, 8.465, 16.513], [1.984, 5.067, 10.502], [5.756, 1.102, 13.297], [9.066, 2.988, 16.217], [7.174, 1.993, 18.135], [6.977, 6.628, 15.348], [3.77, 4.517, 12.566], [10.31, 4.372, 15.404], [7.388, 9.786, 15.824], [2.125, 0.952, 16.505], [6.121, 2.991, 13.63], [1.433, 6.461, 17.942], [7.115, 8.408, 14.198], [0.214, 4.031, 18.372]]}, "structure_after_r2SCAN": {"cell_angstrom": [10.5, 10.5, 29.0], "elements": "Si Si O O O Si O Si Si O O Si O O Si O O O O O O Si O O Si Si Si Si O O O Si O O O O Si O Si O O O O O Si O O O Si O O Si O Si O O Si O O O Si O Si O O O O O Si O Si O O O O Hf O Hf O Hf O O Hf O Hf Hf O O Hf O O O Hf O Hf O Hf O O O Hf O Hf O Hf Hf O Hf O O O O O O O O O O O O Hf O O O O Hf Hf O O Hf O O O Hf Hf Hf O Hf O O Hf O O O Sn O O O Sn O Sn Sc O O O Sn O O Sc O Sn Sn O O O O O", "tags": "01101100010001111011011010111101100111011111110010010011101000001100010021211111222212222112121221111122111221211121212122121212122221222111221111111111111111111111111", "positions_angstrom": [[5.265, 9.789, 6.11], [7.484, 5.786, 9.154], [2.715, 6.051, 15.502], [4.364, 3.748, 6.515], [8.278, 5.084, 10.437], [1.415, 6.611, 16.275], [2.082, 4.79, 7.166], [4.171, 7.804, 8.124], [0.012, 1.104, 6.837], [4.694, 0.813, 11.618], [4.382, 6.175, 7.843], [0.307, 8.926, 5.846], [2.952, 1.602, 7.32], [6.548, 5.096, 12.322], [9.851, 7.921, 11.065], [1.562, 3.567, 16.117], [4.631, 6.705, 11.921], [5.263, 8.869, 7.488], [10.471, 3.627, 11.058], [9.187, 9.561, 16.587], [6.665, 4.502, 8.636], [3.124, 0.992, 11.352], [1.809, 2.926, 9.016], [0.81, 10.486, 5.949], [10.068, 2.794, 12.358], [8.231, 9.89, 6.083], [7.356, 8.829, 12.627], [5.345, 7.562, 10.755], [2.66, 2.542, 11.45], [2.205, 0.14, 12.356], [0.596, 0.721, 8.336], [5.03, 5.416, 12.809], [7.57, 7.686, 16.772], [3.448, 6.298, 5.475], [4.139, 8.991, 5.184], [6.104, 8.692, 11.616], [0.632, 10.357, 12.61], [6.65, 2.989, 10.712], [2.056, 1.378, 8.654], [4.238, 0.598, 14.449], [9.287, 8.374, 9.633], [0.278, 3.367, 13.673], [6.459, 6.846, 9.826], [5.236, 5.613, 14.418], [0.374, 4.942, 10.235], [10.294, 1.205, 12.156], [1.498, 8.148, 5.055], [10.365, 4.466, 8.642], [7.528, 4.082, 11.528], [6.758, 9.815, 5.424], [2.825, 8.132, 7.265], [5.727, 3.5, 9.484], [8.307, 6.558, 7.935], [2.994, 7.885, 5.658], [4.191, 8.056, 9.721], [2.81, 0.563, 9.804], [3.143, 4.04, 11.116], [8.932, 0.849, 6.474], [0.324, 9.062, 11.653], [9.318, 9.075, 5.157], [3.603, 5.219, 6.735], [0.397, 2.699, 6.727], [4.455, 2.186, 7.122], [5.073, 0.924, 6.285], [4.384, 4.177, 10.068], [10.464, 6.431, 10.809], [5.297, 2.321, 8.521], [10.45, 8.149, 7.264], [1.056, 3.74, 7.836], [8.491, 3.235, 12.513], [9.045, 8.014, 8.094], [8.076, 9.159, 7.516], [2.017, 5.385, 23.818], [5.514, 3.482, 16.329], [9.013, 5.385, 23.814], [7.127, 2.994, 15.243], [5.406, 9.212, 16.239], [3.536, 5.429, 19.793], [1.876, 6.733, 20.166], [7.155, 0.409, 19.755], [9.006, 2.575, 23.874], [2.011, 0.134, 23.824], [0.264, 1.426, 23.452], [0.268, 0.173, 21.868], [0.365, 5.316, 19.658], [9.019, 9.264, 22.354], [9.018, 0.136, 23.825], [0.263, 2.899, 22.065], [3.765, 6.675, 23.45], [8.104, 4.811, 15.072], [7.101, 9.676, 18.156], [5.514, 7.824, 23.877], [7.525, 5.493, 19.748], [5.51, 0.134, 23.81], [2.129, 8.107, 18.687], [7.272, 0.167, 21.868], [2.015, 4.012, 22.346], [9.094, 4.314, 20.307], [2.04, 4.165, 20.221], [5.508, 4.518, 20.054], [5.588, 3.06, 18.467], [5.453, 9.566, 20.172], [9.01, 4.01, 22.348], [7.251, 5.421, 21.868], [8.782, 8.367, 18.388], [3.807, 0.365, 19.738], [0.045, 6.121, 15.571], [5.508, 4.014, 22.35], [2.017, 2.577, 23.874], [9.314, 6.53, 19.067], [2.015, 7.827, 23.876], [0.285, 9.084, 18.52], [2.123, 9.497, 20.232], [5.524, 6.36, 16.852], [7.269, 8.145, 22.065], [2.017, 1.422, 19.566], [5.51, 5.382, 23.828], [8.866, 9.472, 20.157], [3.753, 0.165, 21.862], [9.026, 1.474, 19.866], [5.515, 9.256, 22.347], [5.507, 2.575, 23.874], [3.994, 7.119, 18.843], [3.766, 8.141, 22.057], [5.44, 1.673, 19.993], [3.76, 1.425, 23.444], [1.847, 2.392, 17.654], [3.762, 2.889, 22.049], [7.428, 4.185, 18.246], [7.264, 6.674, 23.452], [0.268, 8.145, 22.055], [0.269, 5.422, 21.863], [7.257, 2.895, 22.055], [0.269, 0.269, 19.7], [0.268, 6.678, 23.446], [2.016, 9.263, 22.348], [3.769, 5.418, 21.866], [5.579, 8.089, 18.038], [7.448, -0.067, 12.814], [4.093, 1.609, 17.825], [7.26, 1.428, 23.446], [9.02, 7.825, 23.877], [3.697, 9.518, 18.101], [6.94, 7.32, 19.294], [4.211, 5.045, 16.169], [3.727, 4.246, 18.046], [0.1, 1.227, 17.833], [8.588, 7.927, 12.1], [4.026, 0.183, 16.321], [0.327, 10.038, 14.154], [9.001, 2.665, 18.212], [0.549, 9.992, 16.072], [6.961, 0.926, 15.263], [1.632, 8.229, 16.458], [1.996, 5.025, 10.53], [5.766, 0.93, 13.25], [9.068, 2.735, 16.157], [7.148, 1.745, 18.089], [6.99, 6.446, 15.313], [3.78, 4.442, 12.572], [10.278, 4.162, 15.369], [7.37, 9.592, 15.837], [2.12, 0.724, 16.428], [6.137, 2.809, 13.595], [1.41, 6.204, 17.871], [7.138, 8.274, 14.188], [0.183, 3.758, 18.321]]}, "run_times": ["melt and quench of 2 cells with the learned potential PET-MAD, 64 runs (167 atoms): 2,119 to 5,516 s each on 4 vCPUs (AMD EPYC, Intel Xeon).", "r²SCAN relaxation, 127 runs (167 atoms): 116 to 1,240 s each on 16 vCPUs (AMD EPYC, Intel Xeon).", "HSE06 single point, 4 runs (167 atoms): 439 to 842 s each on 16 vCPUs (AMD EPYC, Intel Xeon)."]}